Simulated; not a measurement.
{"formula": "C5H4N2O3S2", "space_group": "P-1", "property": "spin–orbit splittings at the band edges", "method": {"name": "r²SCAN with spin–orbit coupling", "program": "dft", "known_error": "In our tests on 11 semiconductors with no atom heavier than tellurium, r²SCAN's split-off energies were typically 5% under the measured ones (in Carrier and Wei, arXiv:cond-mat/0403409), while its gaps are usually too narrow, and its spin splittings have had only one test against measurement (Sakano et al., arXiv:1205.3005)."}, "notes": ["The bands, and so the gap, were made self-consistent with spin–orbit coupling, with no atom moved.", "The crystal has an inversion, which with time reversal keeps every level twofold, so no band's spins are split.", "Coordinates of k are in the reciprocal axes of the conventional cell.", "The remaining notes are on the crystal's structure and ground state.", "In a crystal of molecules, the gap in r²SCAN+rVV10 was typically 35 to 45% narrower than by G₀W₀ in our tests."], "values": {"r²SCAN_gap_without_the_coupling_eV": 2.3, "r²SCAN_gap_with_the_coupling_eV": 2.3, "valence_top_at": "zone-boundary point k = (0, 0.5, −0.5)", "conduction_bottom_at": "zone-boundary point k = (0.5, 0, −0.5)", "valence_spin_splitting_meV": 0, "valence_spin_splitting_coefficient_α_eV_Å": 0, "conduction_spin_splitting_meV": 0, "conduction_spin_splitting_coefficient_α_eV_Å": 0}, "structure": {"cell": {"a": 5.737, "b": 7.32, "c": 8.914, "alpha": 103.13, "beta": 101.35, "gamma": 104.05}, "sites": [["C", "2i", 0.0037, 0.2694, 0.1409], ["C", "2i", 0.014, 0.5382, 0.7662], ["C", "2i", 0.1105, 0.6548, 0.2567], ["C", "2i", 0.2286, 0.3403, 0.5817], ["C", "2i", 0.3239, 0.7435, 0.1962], ["H", "2i", 0.1733, 0.1336, -0.008], ["H", "2i", 0.2862, 0.3961, 0.0558], ["H", "2i", 0.3728, 0.0296, 0.3332], ["H", "2i", 0.4323, -0.0015, 0.7912], ["O", "2i", 0.1469, 0.8832, 0.8542], ["O", "2i", 0.3561, 0.2884, 0.4965], ["O", "2i", 0.4052, 0.6432, 0.1], ["N", "2i", 0.1692, 0.2665, 0.0572], ["N", "2i", 0.4235, 0.9395, 0.25], ["S", "2i", 0.0025, 0.8253, 0.3698], ["S", "2i", 0.2551, 0.5857, 0.6754]], "relaxed_in": "r²SCAN+rVV10", "starting_structure": "a measured one from the Crystallography Open Database"}, "ground_state": {"method": "r²SCAN+rVV10", "program": "dft", "energy_above_hull_meV_per_atom": 160, "magnetic_order": "none"}, "notes_on_the_results": {"notes": ["Without the coupling, neither edge is a threefold level that lies clear of the other bands, so no split-off energy is given.", "The remaining notes are on the crystal's structure and ground state.", "Its volume ends 6% smaller than in the measured structure from which it began. The calculation leaves out thermal and zero-point expansion."]}, "run_times": {"this_property": ["r²SCAN single point (32 atoms, 36 k-points): 9 s on 4 vCPUs (AMD EPYC 9R45).", "r²SCAN single point (32 atoms, 128 k-points): 9 s on 16 vCPUs (AMD EPYC).", "r²SCAN single point with band energies (32 atoms, 36 k-points, bands at 116 k-points): 12 s on 16 vCPUs (AMD EPYC).", "r²SCAN single point with band energies, 2 runs (32 atoms, 36 k-points): 10 s (bands at 15 k-points) and 22 s (bands at 30 k-points) on 4 vCPUs.", "r²SCAN+SOC single point with band energies (32 atoms, 36 k-points, with a search for the band edges over many further k-points): 18 s on 16 vCPUs (AMD EPYC).", "Together these used 13 vCPU-minutes."]}}